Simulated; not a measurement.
{"formula": "ZnBeSi2N4", "space_group": "I-4", "property": "Raman spectrum", "method": {"name": "harmonic modes at Γ, from force constants, Born charges and Raman tensors by perturbation theory in r²SCAN, with Placzek's formula for a powder's areas at 532 nm and 300 K, off resonance", "program": "The DFT code, with our own scripts for the modes, their symmetries and their areas", "known_error": "In our tests on 40 insulators, half of 110 measured Raman lines were met within 1.4%, and nine in ten within 7%; the line of largest area was the one that is measured strongest in 8 of 10 crystals (whose spectra we took from memory), and no efficiency was set against a measured one."}, "notes": ["Strongest means of largest area. Widths aren't calculated, and a narrow line may stand taller.", "Only a few kinds of bond are examined in naming a mode's motion, so it may also stretch others.", "Stability away from Γ wasn't calculated.", "The remaining notes are on the crystal's structure and ground state.", "The gap in r²SCAN is typically 20 to 30% too narrow, by our tests."], "values": {"lines_allowed_by_symmetry": 15, "strongest_line_cm-1": 625, "strongest_line_percent_of_area": 66, "strongest_line_efficiency_1e-9_per_cm_per_sr": 87, "total_efficiency_1e-9_per_cm_per_sr": 130, "lines": [{"frequency_cm-1": 243, "symmetry": "B", "area_percent_of_strongest": 2, "kinetic_energy_and_motion": "Zn 61%, Si 24%"}, {"frequency_cm-1": 254, "symmetry": "E", "area_percent_of_strongest": 3, "kinetic_energy_and_motion": "Zn 58%, Si 19%, N 19%"}, {"frequency_cm-1": 473, "symmetry": "E", "area_percent_of_strongest": 15, "kinetic_energy_and_motion": "Si 67%, N 18%"}, {"frequency_cm-1": 488, "symmetry": "B", "area_percent_of_strongest": 5, "kinetic_energy_and_motion": "Be 46%, Si 44%"}, {"frequency_cm-1": 534, "symmetry": "E", "area_percent_of_strongest": 1, "kinetic_energy_and_motion": "N 62%, Be 31%; stretches Be–N"}, {"frequency_cm-1": 579, "symmetry": "E", "area_percent_of_strongest": 6, "kinetic_energy_and_motion": "Be 45%, N 38%"}, {"frequency_cm-1": 609, "symmetry": "B", "area_percent_of_strongest": 1, "kinetic_energy_and_motion": "N 72%, Be 18%; stretches Be–N"}, {"frequency_cm-1": 625, "symmetry": "A", "area_percent_of_strongest": 100, "kinetic_energy_and_motion": "N 100%"}, {"frequency_cm-1": 655, "symmetry": "B", "area_percent_of_strongest": 2, "kinetic_energy_and_motion": "Si 41%, N 34%, Be 22%"}, {"frequency_cm-1": 708, "symmetry": "A", "area_percent_of_strongest": 5, "kinetic_energy_and_motion": "N 100%"}, {"frequency_cm-1": 734, "symmetry": "E", "area_percent_of_strongest": 3, "kinetic_energy_and_motion": "N 53%, Si 45%; stretches Si–N"}, {"frequency_cm-1": 771, "symmetry": "B", "area_percent_of_strongest": 1, "kinetic_energy_and_motion": "N 61%, Si 31%; stretches Si–N"}, {"frequency_cm-1": 857, "symmetry": "E", "area_percent_of_strongest": 3, "kinetic_energy_and_motion": "N 80%, Si 20%; stretches Si–N"}, {"frequency_cm-1": 872, "symmetry": "A", "area_percent_of_strongest": 4, "kinetic_energy_and_motion": "N 100%; stretches Si–N"}, {"frequency_cm-1": 895, "symmetry": "B", "area_percent_of_strongest": 1, "kinetic_energy_and_motion": "N 80%, Si 20%; stretches Si–N"}], "optical_modes_by_where_symmetry_allows_them": {"Raman": "3A", "Raman and infrared": "6B + 6E"}, "mean_electronic_permittivity": 4.61}, "structure": {"cell": {"a": 4.24, "c": 8.256}, "sites": [["Zn", "2a", 0, 0, 0], ["Be", "2c", 0, 0.5, 0.25], ["Si", "2b", 0, 0, 0.5], ["Si", "2d", 0, 0.5, 0.75], ["N", "8g", 0.219, 0.2311, 0.6336]], "relaxed_in": "r²SCAN", "starting_structure": "a calculated one from the Open Quantum Materials Database"}, "ground_state": {"method": "r²SCAN", "program": "dft", "energy_above_hull_meV_per_atom": 51, "magnetic_order": "none"}, "notes_on_the_results": {"notes": ["In the vibration at 625 cm⁻¹, with the largest move of an atom taken as 0.1 Å, the first-order changes of length include +0.02 to +0.04 Å for Si–N (1.74 to 1.76 Å long), −0.10 Å for Be–N (1.82 Å long) and +0.04 Å for Zn–N (1.98 Å long).", "For the three strongest lines, the sites with at least 15% of the kinetic energy are: N (100%) in the A line at 625 cm⁻¹; Si1 (48%), Si2 (20%) and N (18%) in the E line at 473 cm⁻¹; Be (45%) and N (38%) in the E line at 579 cm⁻¹. An element's sites are numbered in the structure's order.", "Polar modes are given at their transverse frequencies, with only the Raman area that is scattered within about 15 cm⁻¹ of those. Their longitudinal and oblique waves scatter at other frequencies, up to 1045 cm⁻¹, and are left out of the lines, the total and the shares."]}, "run_times": {"this_property": ["r²SCAN DFPT Γ-point phonons, permittivity and Born charges with their ground state (8 atoms, 128 k-points, further k-points of its own for the field's response): 12 s on 16 vCPUs (AMD EPYC).", "r²SCAN DFPT Raman tensors and χ⁽²⁾ with their ground state (8 atoms, 4×4×4 k-mesh, 6×6×6 k-mesh for the density and further k-points of its own for the field's response): 15 s on 16 vCPUs (AMD EPYC).", "Together these used 7.2 vCPU-minutes."]}}